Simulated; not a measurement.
{"formula": "Sn3WO6", "space_group": "C2/c", "property": "lattice thermal conductivity", "of": {"temperature_K": 300}, "method": {"name": "the phonons' Boltzmann equation with three-phonon, four-phonon and isotope scattering, and wave-like tunnelling between branches, on forces from r²SCAN+rVV10", "program": "The DFT code, phono3py 4.13 and FourPhonon 1.3, with our own scripts for the force constants", "known_error": "Our test against measurement left out runs that failed such a check."}, "notes": ["The crystal is taken as perfectly ordered, and any mixing of its elements on one kind of site, as in a solid solution, would usually lower the conductivity, and greatly if their masses differ widely.", "An element's sites are numbered in the order in which the structure lists them.", "Wavevectors q are in the reciprocal axes of the conventional cell.", "The values leave out spin–orbit coupling.", "The remaining notes are on the crystal's structure and ground state.", "The gap in r²SCAN+rVV10 is typically 20 to 30% too narrow, by our tests."], "caution": "Some of these results are doubtful; see the notes after them.", "structure": {"cell": {"a": 12.684, "b": 8.04, "c": 13.693, "beta": 111.49}, "sites": [["Sn", "8f", 0.0733, 0.1262, 0.1171], ["Sn", "8f", 0.1624, 0.4364, 0.3721], ["Sn", "8f", 0.1668, 0.1494, 0.8844], ["W", "8f", 0.0792, 0.3689, 0.5913], ["O", "8f", 0.0441, 0.1453, 0.5432], ["O", "8f", 0.0455, 0.4004, 0.0796], ["O", "8f", 0.0634, 0.3568, 0.8799], ["O", "8f", 0.1707, 0.3417, 0.722], ["O", "8f", 0.1869, 0.3926, 0.5307], ["O", "8f", 0.2101, 0.1407, 0.0596]], "relaxed_in": "r²SCAN+rVV10", "starting_structure": "a calculated one from the Materials Project"}, "values": {"conductivity_W_per_m_K": null}, "ground_state": {"method": "r²SCAN+rVV10", "program": "dft", "energy_above_hull_meV_per_atom": 35, "magnetic_order": "none"}, "notes_on_the_results": {"notes": ["The conductivity isn't settled, since much of the heat would pass by tunnelling between modes, which this method overestimates in a crystal of weakly bound layers, chains or molecules.", "The solution itself came to 1.03 W/(m K), as a mean over directions. That and the figures below may be far off, and count as no values. The force constants were fitted to the forces in 70 randomly displaced supercells, with Born charges found by perturbation theory with r²SCAN.", "By direction, the solution came to 1.14 W/(m K) along a, 1.09 along b and 0.90 along c, and its principal values are 0.85, 1.09 and 1.14. The lowest lies 2° from the normal to a and b. The lowest isn't settled, since much of it is tunnelling between modes, which this method overestimates across weakly bound layers or chains.", "The heat capacity is 2.06 MJ/(m³ K). In displacements as large as classical thermal motion's, the cubic forces are 15% of the harmonic ones. The strongest bonds set that figure, which says little of a loosely held atom. Over all the modes, most of which carry little heat, the phonons' widths are on average 4.5% of their frequencies. Four-phonon collisions make 17% of the scattering of those that carry the heat.", "Half of the heat is carried by phonons below 27 cm⁻¹, and nine tenths below 177, in a spectrum that reaches 902 and whose widest gap runs from 799 to 880. Half is carried by free paths of over 15 nm, in modes that hold 0.66% of the heat capacity. Half is carried by phonons that are faster than 1.7 km/s, and half by those that live longer than 7.7 ps. These medians follow whichever modes still carry the heat, so more scattering can raise them.", "By frequency, in steps of 50 cm⁻¹ from zero, the shares of the heat are 78, 8, 3, 2, 1, 1, 2 and 1%, with 5% above 400. By branch, counted from the lowest at each wavevector, the first 6 carry 28, 23, 10, 7, 8 and 2%, and the other 114 together 22%.", "These are the 8 modes with the largest shares of the heat on this mesh of 126 wavevectors, each with its number of equivalent wavevectors, its frequency, speed and lifetime, and their joint share: branch 1 at q = (1/3, 0, 0), ×2, 14 cm⁻¹, 2.3 km/s, 31 ps, 5.0%; branch 1 at q = (0, 1/7, 1/3), ×4, 16 cm⁻¹, 1.9 km/s, 24 ps, 4.4%; branch 2 at q = (0, 1/7, 0), ×2, 13 cm⁻¹, 2.1 km/s, 40 ps, 3.2%; branch 1 at q = (1/3, 1/7, 0), ×4, 16 cm⁻¹, 1.8 km/s, 20 ps, 3.1%; branch 2 at q = (1/3, 0, −1/3), ×2, 19 cm⁻¹, 2.5 km/s, 15 ps, 3.1%; branch 5 at q = (0, 0, 1/3), ×2, 27 cm⁻¹, 2.6 km/s, 14 ps, 3.0%; branch 2 at q = (1/3, 1/7, −1/3), ×4, 22 cm⁻¹, 1.9 km/s, 12 ps, 2.1%; branch 3 at q = (1/3, 0, 0), ×2, 26 cm⁻¹, 2.8 km/s, 8.8 ps, 2.1%. The modes nearest Γ also stand for the longer waves that the mesh misses, so their shares, and those of the lowest frequencies, depend on the mesh. The four-phonon rates are sampled at random, so the lifetime and share of a mode that is scattered mostly that way can be far off.", "It would be 15% higher without four-phonon scattering, the same with one isotope of each element, and the same by relaxation times, which treat every collision as resisting the flow. Tunnelling between modes gives 34% of it, or 0.35 W/(m K), which is left out of the shares of the heat above. Our own correction for the longest sound waves, which phono3py's mesh samples poorly, gives 12% of the conductivity. In grains of 100 nm, whose walls scatter every phonon, it is 0.91 W/(m K), or 88% as much. Of the heat in those grains, tunnelling aside, half is carried below 30 cm⁻¹ and nine tenths below 244, and the lowest three branches carry 56%. Tunnelling isn't calculated again for the mean values without four-phonon scattering, with one isotope of each element and in grains, but is held at 0.35 W/(m K).", "By the fitted force constants, the lowest optical mode at Γ is 22 cm⁻¹, moving the atoms mostly along a, with 59% of its kinetic energy on Sn (23% on Sn1 and 20% on Sn3), 27% on W and 14% on O; and the lowest mode of the waves that double the cell, at q = (0, 0, 1/2), is 13 cm⁻¹, moving the atoms mostly along a, with 57% of its kinetic energy on Sn (21% on Sn1 and 19% on Sn3), 28% on W and 15% on O. Under 40 cm⁻¹ the fit can be off by tens of cm⁻¹, and can hide a weak instability.", "At 300 K its phonons are strongly damped. Heat then also shifts their frequencies, which is left out, and can change the value by a third or more.", "A separate calculation of its harmonic spectrum, by frozen waves, found no imaginary mode at its own wavevectors."]}, "run_times": {"this_property": ["Drawing of randomly displaced supercells: 4 s on 4 vCPUs (Intel Xeon).", "r²SCAN+rVV10 single point, 74 runs: from 9 s (120 atoms, 1 k-point) to 81 s (200 atoms, 4 k-points) on 16 vCPUs (AMD EPYC), summing to 38 min.", "r²SCAN DFPT permittivity and Born charges with their ground state (40 atoms, 30 k-points, further k-points of its own for the field's response): 68 s on 16 vCPUs (AMD EPYC).", "phono3py and FourPhonon, phonon Boltzmann transport with three-phonon scattering and randomly sampled four-phonon processes, after a fit of force constants to given forces (40 atoms, 126 three-phonon q-points): 15 min on 16 vCPUs (Intel Xeon).", "Together these used 15 vCPU-hours."]}}